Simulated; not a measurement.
{"formula": "LaYTe3", "space_group": "Cmcm", "property": "point defect", "of": {"defect": "interstitial H"}, "method": {"name": "r²SCAN+rVV10 supercell at one k-point, searched from several starting structures in PBEsol, corrected for its size, and set against HSE06's band edges", "program": "VASP 6.6.1, with our DFT code for the band edges and the permittivity, and pydefect 0.10.1 for the correction", "known_error": "Hydrogen's levels were 0.07 eV from measured ones on average in eight semiconductors; formation energies were 0.5 eV off for Schottky and Frenkel pairs, nearly all in halides, and a like calculation of neutral oxygen vacancies was 0.8 eV off."}, "notes": ["Charges from +1 to −1 were calculated, in a supercell of 50 atoms whose images lie 10.9 Å apart. There, at one mean-value k-point, away from Γ, VASP relaxed twelve defect structures with PBEsol, and then, with r²SCAN+rVV10, the best at each charge that the defect held. A relaxation stops, often at its first step in the second functional, once it is predicted to gain under 4 meV more in the first or 8 meV in the second, and that gain is counted. One that runs out of steps may have up to 50 meV left. The size correction (after Kumagai and Oba) uses a static permittivity of 17 to 20 by axis.", "H₂ is taken as no richer than at 1000 K and 1 bar, and all else is at 0 K.", "Only its likeliest places were calculated, so a lower one may have been missed. Only the nearest neighbours are listed, so longer bonds may be left out.", "The remaining notes are on the crystal's structure and ground state.", "With spin–orbit coupling a gap in r²SCAN+rVV10 is usually too narrow, so it needn't be nearer the real one than the gap without."], "caution": "Some of these results are doubtful; see the notes after them.", "structure": {"cell": {"a": 4.362, "b": 14.216, "c": 10.85}, "sites": [["La", "4c", 0, 0.25, 0.25], ["Y", "4a", 0, 0, 0], ["Te", "4c", 0, 0.9134, 0.25], ["Te", "8f", 0, 0.3549, 0.562]], "relaxed_in": "r²SCAN+rVV10", "starting_structure": "a calculated one from the Alexandria database"}, "values": {"host_band_gap_eV": 0.57, "stable_charges": [1, -1], "transition_levels": [{"charges": "+1/-1", "above_valence_band_eV": 0.27, "below_conduction_band_eV": 0.29}], "formation_energy_with_fermi_level_at_valence_band_top_eV": {"+1": 1.25, "-1": 1.79}, "formation_energy_with_fermi_level_in_mid_gap_eV": 1.51, "growth_for_these_energies": {"favours_the_defect": "most", "chemical_potentials_from_elements_at_0_K_eV": {"H": -0.71}, "in_equilibrium_with": ["H₂ gas at 1000 K and 1 bar"]}}, "ground_state": {"method": "r²SCAN+rVV10", "program": "our DFT code", "energy_above_hull_meV_per_atom": 5, "magnetic_order": "none"}, "notes_on_the_results": {"notes": ["Aligned by the mean electrostatic potential, HSE06's valence-band top lies 0.19 eV below r²SCAN+rVV10's, and its conduction-band bottom 0.07 eV above r²SCAN+rVV10's, whose gap is 0.31 eV with the supercell's settings. These values leave out spin–orbit coupling, which narrows the ground state's gap by 0.17 eV. Unless it is said below, a deep level stays put while those edges move, so its depth changes by that edge's shift.", "The level (+1/−1) takes more than one electron at once (negative U), and there the charge 0 lies 0.26 eV higher by a hydrogen-like estimate.", "At a charge of +1, it has 1 Te at 1.69 Å. At a charge of −1, it has 1 Y at 2.04 Å and 1 La at 2.21 Å.", "Much of the conduction-band bottom lies on La, whose 4f levels r²SCAN+rVV10 misplaces, so the defect's levels are less sure than usual.", "The remaining notes are on the crystal's structure and ground state.", "In r²SCAN+rVV10, a gap as narrow as this crystal's is often half the real one, or less."]}, "run_times": {"this_property": ["Our DFT code, r²SCAN single point, 2 runs (10 atoms): 12 s (48 k-points) and 18 s (108 k-points) on 4 vCPUs (AMD EPYC).", "Our DFT code, r²SCAN single point with band energies (10 atoms, 80 k-points, bands at 102 k-points): 14 s on 16 vCPUs (AMD EPYC).", "Our DFT code, r²SCAN single point with band energies (10 atoms, 80 k-points, bands at 19 k-points): 16 s on 4 vCPUs (AMD EPYC).", "Our DFT code, HSE06 single point with band energies (10 atoms, 48 k-points, bands at 1 k-point): 4.0 min on 16 vCPUs (AMD EPYC).", "Our DFT code, r²SCAN single point with band energies (10 atoms, 81 k-points, bands at 4 k-points): 12 s on 4 vCPUs (AMD EPYC).", "Our DFT code, r²SCAN DFPT Γ-point phonons, permittivity and Born charges with their ground state (10 atoms, 108 k-points, further k-points of its own for the field's response): 1.9 min on 16 vCPUs (AMD EPYC).", "pydefect, finite-size charge corrections, 12 runs: 2 to 3 s each on 4 vCPUs (AMD EPYC), summing to 32 s.", "Its runs, timed or not, include those on the perfect crystal, and any on an element, but not those behind its hull of competing phases."]}}